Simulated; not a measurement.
{"formula": "CsNa3P4O12·4H2O", "space_group": "Imm2", "property": "Bader charges", "method": {"name": "r²SCAN, with Bader's analysis of the density", "program": "our DFT code", "known_error": "In our tests on over 100 crystals, our DFT code's and VASP's mean charges of an element differed by 0.01 e in the median, and by about 0.3 e at most, in perchlorates, where our DFT code's match a calculation with all the electrons."}, "notes": ["Sites are numbered by element in the order of the structure's list, and are given only where an element's atoms differ by 0.05 e or more.", "A Bader charge is not an oxidation state: in a salt it's usually smaller, and in an alloy it also counts how the atoms share the space.", "Our own script averages the atoms' charges, and gives any maximum of the density on a bond between two like atoms of a non-metal or metalloid to those atoms.", "The remaining notes are on the crystal's structure and ground state.", "The gap in r²SCAN is typically 20 to 30% too narrow, by our tests."], "structure": {"cell": {"a": 7.765, "b": 14.376, "c": 6.949}, "sites": [["Cs", "2a", 0, 0, -0.0099], ["Na", "2b", 0, 0.5, 0.3217], ["Na", "4d", 0, 0.2795, 0.2729], ["H", "8e", 0.0993, 0.2444, 0.9038], ["H", "8e", 0.0989, 0.3598, 0.6557], ["P", "8e", 0.1952, 0.1018, 0.5039], ["O", "4c", 0.2016, 0, 0.4043], ["O", "4d", 0, 0.1066, 0.5802], ["O", "4d", 0, 0.2147, 0.9626], ["O", "4d", 0, 0.3696, 0.5718], ["O", "8e", 0.1962, 0.3953, 0.1789], ["O", "8e", 0.2215, 0.169, 0.3429]], "relaxed_in": "r²SCAN", "starting_structure": "a measured one from the Crystallography Open Database"}, "values": {"mean_charges_e": {"Cs": 0.92, "Na": 0.9, "H": 0.61, "P": 3.85, "O": -1.5}, "charges_of_unlike_sites_e": {"O1": -1.61, "O2": -1.62, "O3": -1.25, "O4": -1.26, "O5": -1.56, "O6": -1.55}, "mean_basin_volumes_Å3": {"Cs": 37.4, "Na": 8.4, "H": 2.1, "P": 3.0, "O": 18.1}}, "ground_state": {"method": "r²SCAN", "program": "our DFT code", "energy_above_hull_meV_per_atom": 33, "magnetic_order": "none"}, "run_times": {"this_property": ["Our DFT code, r²SCAN single point with Bader charges (32 atoms, 120 k-points): 18 s on 16 vCPUs (AMD EPYC)."]}}